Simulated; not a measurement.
{"formula": "Zr1.25Ti3.75Si3", "space_group": "P6_3/mcm", "property": "random alloy", "of": {"alloy": "(Zr1-xTix)5Si3", "x": 0.75}, "method": {"name": "r²SCAN on a special quasirandom cell of 64 atoms, at 0 K and without the entropy of mixing", "program": "The DFT code, and icet 4.0 for the arrangement", "known_error": "We have no test on such alloys, and in our tests on eight alloys of two metals, the mixing energy missed the measured or fitted one by 17 meV per atom on average, and by 48 in Cu–Au."}, "notes": ["Neither end member was found to have moments, and the cell was calculated without spin.", "Zr is spread evenly over 2 kinds of site, though real atoms may prefer one.", "The formation energy is relative to ω-Zr (lower in r²SCAN than its usual form), ω-Ti (lower in r²SCAN than its usual form) and diamond Si."], "values": {"mixing_energy_meV_per_atom": 37.6, "interaction_parameter_eV_per_shared_site": 0.321, "formation_energy_eV_per_atom": -0.781, "density_g_per_cm3": 4.79, "volume_Å3_per_atom": 16.38, "volume_above_vegards_law_percent": 0.7}, "structure": {"cell": {"a": 7.594, "c": 5.246}, "sites": [[{"Zr": 0.25, "Ti": 0.75}, "4d", "1/3", "2/3", 0], [{"Zr": 0.25, "Ti": 0.75}, "6g", 0.2519, 0, 0.25], ["Si", "6g", 0.6089, 0, 0.25]], "relaxed_in": "r²SCAN", "starting_structure": "one between the relaxed Zr5Si3 and Ti5Si3, both begun in the structure of Zr5Si3, which is a measured one from the Crystallography Open Database"}, "ground_state": {"method": "r²SCAN", "program": "dft", "energy_above_hull_meV_per_atom": 66}, "notes_on_the_results": {"notes": ["Among measured and predicted phases the hull is of Ti5Si3 (P6_3/mcm), ZrTiSi (P-62m) and Zr2Ti3Si4 (P2_1/c), and lies 28 meV per atom below the end members in this structure, from which the mixing energy is taken.", "The mixing energy takes the end members on the cell's own k-points, and would be 37.5 meV per atom with them on their usual meshes. In our tests on small cells of metals, the k-points left errors of up to 4 meV per atom in the mixing energy.", "The structure is the supercell's average, in Zr5Si3's symmetry, and the atoms lie up to 0.18 Å from its sites. A learned potential took the relaxation's first steps, and DFT finished it."]}, "run_times": {"this_property": ["r²SCAN single point, 9 runs (16 atoms): from 9 s (175 k-points, light settings) to 72 s (175 k-points, spin-polarised, light settings) on 4 vCPUs, summing to 3.3 min.", "r²SCAN single point, 4 runs: from 18 s (16 atoms, 441 k-points) to 32 s (32 atoms, 100 k-points, spin-polarised, light settings) on 16 vCPUs, summing to 1.7 min.", "r²SCAN relaxation (16 atoms, 175 k-points, 4 steps): 18 s on 4 vCPUs (Intel Xeon 6975P-C).", "r²SCAN single point with band energies (16 atoms, 175 k-points, bands at 96 k-points): 31 s on 4 vCPUs (AMD EPYC).", "The learned potential PET-MAD, first guess at the structure, which DFT may not use (16 atoms): 10 s on 4 vCPUs (AMD EPYC).", "r²SCAN single point, 11 runs (16 atoms): from 11 s (175 k-points, light settings) to 2.9 min (175 k-points, spin-polarised, light settings) on 4 vCPUs (Intel Xeon), summing to 10 min.", "r²SCAN single point, 5 runs: from 10 s (16 atoms, 175 k-points, spin-polarised, light settings) to 5.4 min (64 atoms, 112 k-points) on 16 vCPUs, summing to 7.5 min.", "r²SCAN relaxation, 3 runs: from 14 s (16 atoms, 200 k-points, 5 steps) to 85 s (64 atoms, 48 k-points, 4 steps) on 16 vCPUs, summing to 1.9 min.", "r²SCAN single point with band energies (16 atoms, 216 k-points, bands at 104 k-points): 22 s on 16 vCPUs (Intel Xeon).", "The learned potential PET-MAD, relaxations of the shaken end members, with the choice of their supercell, 2 runs: 21 s (64 atoms) and 64 s (128 atoms) on 4 vCPUs.", "HSE06 single point with band energies, 2 runs (16 atoms, bands at 5 k-points): 74 s (80 k-points) and 89 s (96 k-points) on 16 vCPUs (Intel Xeon).", "icet and the learned potential PET-MAD, search for a special quasirandom structure, and its relaxation to start DFT from (64 atoms): 31 s on 4 vCPUs (Intel Xeon).", "Together these used 4.9 vCPU-hours.", "Its runs, timed or not, include those on its pure end members."]}}